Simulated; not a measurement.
{"formula": "LaNiRh2", "space_group": "R-3m", "property": "plasma frequency and Fermi velocity", "method": {"name": "r²SCAN", "program": "The DFT code and BoltzTraP2 26.3.1", "known_error": "In our tests on 28 metals, its plasma frequencies missed the measured ones by 13% in the median and were mostly too high, most of all in the magnets Fe and FeSn, at 1.7 and 2.6 times the measured."}, "notes": ["BoltzTraP2 interpolated the bands from 826 irreducible k-points. The sums over the Fermi surface are at 300 K, without spin–orbit coupling. The plasma frequency is Drude's, unscreened. All electrons are taken to have one mean free path λ, which isn't calculated. Correlations that make electrons heavier are left out."], "values": {"plasma_frequency_eV": 2.99, "rms_fermi_velocity_1e5_m_per_s": 3.02, "resistivity_times_mean_free_path_1e-16_ohm_m2": 17.7, "lowest_plasma_frequency_eV": 2.53, "highest_plasma_frequency_eV": 3.19, "resistivity_times_mean_free_path_along_best_axis_1e-16_ohm_m2": 16.4, "resistivity_times_mean_free_path_along_worst_axis_1e-16_ohm_m2": 20.9}, "structure": {"cell": {"a": 5.333, "c": 24.935}, "sites": [["La", "3a", 0, 0, 0], ["La", "6c", 0, 0, 0.1393], ["Ni", "3b", 0, 0, 0.5], ["Ni", "6c", 0, 0, 0.3329], ["Rh", "18h", 0.1663, 0.8337, 0.4134]], "relaxed_in": "r²SCAN", "starting_structure": "a calculated one from the Open Quantum Materials Database"}, "ground_state": {"method": "r²SCAN", "program": "dft", "energy_above_hull_meV_per_atom": 35, "magnetic_order": "none"}, "notes_on_the_results": {"notes": ["The plasma frequency is 3.19 eV in the ab plane and 2.53 along c, with a root mean square of 2.99. On their own k-mesh, these sums have 0.64 states per eV and atom at the Fermi level.", "The resistivity times λ is 16.4 × 10⁻¹⁶ Ω m² in the ab plane and 20.9 along c, with a harmonic mean of 17.7."]}, "run_times": {"this_property": ["r²SCAN single point with band energies (12 atoms, 256 k-points, bands at 48 k-points): 39 s on 4 vCPUs (Intel Xeon).", "r²SCAN single point with band energies, 6 runs (12 atoms, 256 k-points): from 15 s (bands at 290 k-points) to 28 s (bands at 320 k-points) on 16 vCPUs, summing to 1.9 min.", "BoltzTraP2, band interpolation and Boltzmann transport, 4 runs (12 atoms, 9 bands): from 3 s (48 irreducible k-points) to 6 s (826 irreducible k-points) on 4 vCPUs (AMD EPYC), summing to 15 s.", "Together these used 33 vCPU-minutes."]}}